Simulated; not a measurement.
{"series": "Planar faults in B2 IrAl", "what_changes": "the fault or slip", "about": "These values are gathered from the members' own records, and the series may have further members that aren't given here. A pair of members is compared in the methods that have both. The methods disagree on it if two put it in opposite orders, each by more than any stated margin, and it's otherwise too close to tell if one is within that margin. Signs are counted likewise. A percentage is null where the mean size is within the margin. Agreement between methods doesn't show that they're right.", "quantities": [{"quantity": "the fault's energy, in mJ/m²", "methods_and_checks": ["r²SCAN relaxed a member in the DFT code, with plane waves and PAW, and any other functional is a single point on that structure, scaled to its own volume but for HSE06 and TASK. This method missed its check against measurements. On 15 faults in eight ordered metals the median error was 41% (57 mJ/m²), 13 were too high, seven of them twofold or more, and only 52 of 75 pairs were in the right order."], "members": [{"member": "antiphase boundary on (1 1 0), with a shift of 1/2[1 -1 1]", "r2SCAN": 576.0, "PBEsol": 525.0, "RPBE": 437.0, "LDA": 518.0}, {"member": "antiphase boundary on (1 1 2), with a shift of 1/2[1 1 -1]", "r2SCAN": 1131.0, "PBEsol": 1043.0, "RPBE": 920.0, "LDA": 1053.0}], "agreement": {"margin": 2.0, "all methods": {"on_each_member's_sign": {"agree": 2, "disagree": 0}, "on_each_pair's_order": {"agree": 1, "disagree": 0}}, "PBEsol against r2SCAN": {"on_each_member's_sign": {"agree": 2, "disagree": 0}, "on_each_pair's_order": {"agree": 1, "disagree": 0}, "mean_difference": -69.5, "mean_absolute_difference_as_percent_of_the_mean_size": 8.1, "mean_absolute_difference_in_changes_between_members_as_percent_of_their_mean_size": 6.7}, "RPBE against r2SCAN": {"on_each_member's_sign": {"agree": 2, "disagree": 0}, "on_each_pair's_order": {"agree": 1, "disagree": 0}, "mean_difference": -175.0, "mean_absolute_difference_as_percent_of_the_mean_size": 20.5, "mean_absolute_difference_in_changes_between_members_as_percent_of_their_mean_size": 13.0}, "LDA against r2SCAN": {"on_each_member's_sign": {"agree": 2, "disagree": 0}, "on_each_pair's_order": {"agree": 1, "disagree": 0}, "mean_difference": -68.0, "mean_absolute_difference_as_percent_of_the_mean_size": 8.0, "mean_absolute_difference_in_changes_between_members_as_percent_of_their_mean_size": 3.6}}}]}